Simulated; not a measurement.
{"step": "CHCHCCH* → CHCCHC* + H*", "face": "Ru(10-15)", "about": "Part of a network of reactions for the thermal atomic layer deposition of Ru on itself. The slab was cut from the crystal at rev-vdW-DF2's lattice (a = 2.711, c = 4.276 Å), and is 7.2 Å thick, with its lowest 50% of atoms held. It has narrow (0001) terraces, between steps of both close-packed sorts. In rev-vdW-DF2's tests of this slab with Cl, CO and an adatom, a finer k-mesh than the energies' moved an energy of adsorption by up to 0.01 eV (0.6%), a wider cell (where the site was the same) by 0.01 eV (0.6%), and more held layers by 0.13 eV (7.0%), where the percentages are of those energies' mean size.", "method": "Plane-wave PAW DFT in our DFT code. rev-vdW-DF2 made the structures and vibrations, from starts that learned potentials proposed, and r²SCAN+rVV10, optB88-vdW and RPBE are single points on those structures. optB88-vdW is close kin to rev-vdW-DF2, so their agreement shows little, and RPBE has no dispersion, so it binds large fragments too weakly. A star marks what is adsorbed. Each fragment is alone in its cell on a clean face, where a film that grows is crowded and rough. Energies are electronic, with no zero-point energy unless they say so. The slab is Ru80, with its lowest 40 atoms held, in a cell of 1.35 nm² by 22.5 Å, with a dipole correction. Its k-mesh is 2×2 shifted for structures and 3×3 for energies, which are extrapolated from a Gaussian smearing of 0.2 eV. Each energy had a search for lower electronic states. rev-vdW-DF2's also tested for a magnet, and the other methods have spin only where it found one. Wavenumbers are with the slab held still, so by the reduced mass the stretch of a bond to one of its atoms is too low, by up to about half where that atom is much the lighter. Reactants and products are each at their lowest found, and apart, from runs that aren't among those timed here. Atoms count as bonded within 1.22 times the sum of their covalent radii plus 0.1 Å, and hollows of different stacking aren't told apart.", "search": "The learned potential PET-MAD began 18 scans and 40 guesses with the bonds half made, and refined the lowest, which it also tried at 24 other places. Another learned potential climbed from 32 copies of the lowest tops. DFT tried 2 of the lowest paths, and a lower one may exist. Moves between sites and conformers are taken to be faster than the step. One calculator jumped between all these structures, which is the likely cause of any warning on its trajectory's energy.", "known_errors": ["Against 15 barriers of small molecules on Ru, Rh, Ir and NiAl, derived from measurements (three are those of functionals that match molecular beams, one of them RPBE), the mean absolute error was 0.41 eV (46% of the mean size) in rev-vdW-DF2, 0.50 (55%) in r²SCAN+rVV10, 0.35 (39%) in optB88-vdW and 0.16 (18%) in RPBE. On average rev-vdW-DF2 put the 7 from the gas 0.56 eV (77%) too low, the 5 splittings on the surface 0.29 eV (31%) too low and the 3 recombinations 0.28 eV (22%) too high. In rev-vdW-DF2, 29 differences between them of over 0.2 eV (0.87 on average) were 58% off, and 86% had the right sign. So rev-vdW-DF2 missed our pass mark (0.2 eV and 25%, with differences under 50% off and 85% right in sign). RPBE met it. Trends between faces are barely tested. No measured case had a halogen, a precursor or a large ligand, or was on Mo or a silicide.", "A random 162 steps were searched again on PET-MAD alone, about three times as hard and from another seed. In rev-vdW-DF2 its top was over 0.1 eV lower (about 14% of a typical barrier) in 24, and that much higher in 11. Only 10 of the lower ones were converged saddles that lead to the products, and those were at most 0.5 eV lower.", "As a test of the program alone, VASP made r²SCAN+rVV10 single points on the same structures for 1099 steps of smaller fragments without spin. Its barriers differed from our DFT code's by a mean 0.004 eV (0.6% of their mean size), and by at most 0.03."], "outcome": "The top is a saddle that was converged on DFT's forces, with a negative curvature along its mode. DFT relaxations from its two sides gave the structures before and after it. Those could stop at 0.05 eV/Å, so either may be a shelf and no true minimum.", "top_above_the_reactants_eV": {"rev-vdW-DF2": 0.35, "r²SCAN+rVV10": 0.36, "optB88-vdW": 0.37, "RPBE": 0.33, "range": "0.04 eV, 11% of their mean size (0.02 eV without RPBE)"}, "reaction_energy_eV": {"rev-vdW-DF2": -0.19, "r²SCAN+rVV10": -0.23, "optB88-vdW": -0.17, "RPBE": -0.2, "range": "0.06 eV, 30% of their mean size (0.06 eV without RPBE)", "signs": "agree"}, "rates": {"about": "By transition-state theory, at kT/h over the highest in free energy of the top and the two sides, with no tunnelling, diffusion or count of equivalent paths. Where two fragments meet, a constant is per site, and is to be multiplied by both coverages. The adsorbate's atoms vibrate harmonically on a rigid slab, with imaginary modes and those under 50 cm⁻¹ raised to that, which understates the entropy of what is loosely bound.", "°C": [200, 300, 400], "forward": {"rev-vdW-DF2_zero_point_change_to_the_top_eV": -0.12, "rev-vdW-DF2_prefactor_over_the_top_at_300_°C_per_s": "1.0e+13", "log10_rate_constant_per_s": {"rev-vdW-DF2": [10.5, 11.0, 11.4], "r²SCAN+rVV10": [10.4, 10.9, 11.3], "optB88-vdW": [10.3, 10.8, 11.2], "RPBE": [10.7, 11.1, 11.5], "range": [0.4, 0.3, 0.3], "range_without_RPBE": [0.2, 0.2, 0.2]}}, "backward": {"rev-vdW-DF2_zero_point_change_to_the_top_eV": -0.02, "rev-vdW-DF2_prefactor_over_the_top_at_300_°C_per_s": "8.8e+12", "log10_rate_constant_per_s": {"rev-vdW-DF2": [7.4, 8.4, 9.1], "r²SCAN+rVV10": [6.8, 7.9, 8.7], "optB88-vdW": [7.3, 8.4, 9.1], "RPBE": [7.4, 8.4, 9.1], "range": [0.6, 0.5, 0.4], "range_without_RPBE": [0.6, 0.5, 0.4]}}}, "in_rev-vdW-DF2": {"apart": {"CHCHCCH*": "C to 2 Ru (×2); C to 1 Ru; C to 3 Ru", "CHCCHC*": "C to 3 Ru; C to 1 Ru; C to 2 Ru (×2)", "H*": "H to 2 Ru"}, "along_the_path": {"before": {"eV_against_the_top_on_the_structures_mesh": -0.35, "parting_C6–H7_Å": 1.15, "bonded": "C to 2 Ru (×2); C to 1 Ru; C to 3 Ru"}, "top": {"eV_against_the_top_on_the_structures_mesh": 0.0, "parting_C6–H7_Å": 1.64, "bonded": "C to 2 Ru (×2); C to 1 Ru; C to 3 Ru; H to 1 Ru"}, "after": {"eV_against_the_top_on_the_structures_mesh": -0.5, "parting_C6–H7_Å": 2.6, "bonded": "C to 2 Ru (×2); C to 1 Ru; C to 3 Ru; H to 2 Ru"}}, "at_the_top": {"bonds_to_the_slab_Å": {"C1–Ru(s)": [2.07, 2.15], "C3–Ru(s)": [2.09, 2.41], "C4–Ru(s)": [2.23], "C6–Ru(s)": [1.99, 2.02, 2.09], "H7–Ru(s)": [1.67]}, "own_bonds_Å": {"C1–H2": 1.11, "C1–C3": 1.43, "C3–C4": 1.44, "C4–H5": 1.1, "C4–C6": 1.44}, "bader_charge_e": -1.09, "bader_charges_e": {"C1": -0.36, "H2": 0.04, "C3": -0.25, "C4": -0.07, "H5": 0.06, "C6": -0.43, "H7": -0.08}, "work_function_eV": {"clean": 4.87, "with_it": 4.72}, "d_band_centre_of_the_bonded_atoms_when_clean_eV": -1.44, "largest_move_of_a_slab_atom_Å": 0.13, "wavenumbers_cm-1": "705i 225 270 295 344 385 414 442 497 565 625 692 811 999 1069 1138 1223 1293 1787 2890 3005", "structure_Å": "C1 0.00 0.00 0.94; H2 0.06 0.19 2.03; C3 -1.14 -0.71 0.47; C4 -2.35 -0.95 1.23; H5 -2.54 -0.40 2.17; C6 -3.30 -1.87 0.68; H7 -4.62 -1.90 1.66; Ru(s) 1.11 1.38 -0.12; Ru(s) 1.42 -1.25 -0.09; Ru(s) -0.87 -1.54 -1.42; Ru(s) -3.20 -0.33 -0.73; Ru(s) -2.86 -3.21 -0.72; Ru(s) -5.24 -1.99 0.11"}}, "run_times": ["a search for a fragment's poses with the learned potential PET-MAD (87 atoms): 473 s on 16 vCPUs (AMD EPYC).", "a search for a step's saddles with the learned potential PET-MAD (87 atoms): 595 s on 16 vCPUs (AMD EPYC).", "rev-vdW-DF2 search for a saddle and its ends in our DFT code, with the learned potential PET-MAD choosing the steps (87 atoms): 803 s on 16 vCPUs (Intel Xeon).", "rev-vdW-DF2 relaxation of a slab in our DFT code (80 atoms): 45 s on 16 vCPUs (AMD EPYC).", "rev-vdW-DF2 single point on a slab in our DFT code, with a search for lower electronic states, 3 runs (80 to 87 atoms): 29 to 420 s each on 16 vCPUs (AMD EPYC).", "r²SCAN+rVV10 single point on a slab in our DFT code, with a search for lower electronic states, 2 runs (80 to 87 atoms): 156 to 202 s each on 16 vCPUs (AMD EPYC).", "optB88-vdW single point on a slab in our DFT code, with a search for lower electronic states, 2 runs (80 to 87 atoms): 54 to 99 s each on 16 vCPUs (AMD EPYC, Intel Xeon).", "RPBE single point on a slab in our DFT code, with a search for lower electronic states, 2 runs (80 to 87 atoms): 37 to 61 s each on 16 vCPUs (AMD EPYC, Intel Xeon).", "searches for saddles and their ends with a learned potential, and not DFT (87 atoms): 17 s on one shared H100.", "rev-vdW-DF2 force constants of an adsorbate by finite differences in our DFT code, 2 runs (87 atoms): 679 to 774 s each on 16 vCPUs (Intel Xeon)."]}